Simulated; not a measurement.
{"material": "amorphous Si₈₁Al₁₃B₆ oxide", "nominal_atomic_percent": {"Al": 4.48, "B": 2.07, "O": 65.58, "Si": 27.88}, "how_its_cells_were_made": "The learned potential PET-MAD-S 1.6 cooled 6 melts of about 99 atoms (starting temperature 4300 to 4500 K) at 120 K/ps, with its pressure corrected to DFT's, to 45% of their starting temperature, and then to 300 K in a few ps. VASP, in r²SCAN+rVV10 without spin, then relaxed each glass's atoms and volume at 0 K. Springs kept the hot anions from pairing. So fast a quench leaves more disorder than a real glass has, and the composition may really crystallise or unmix.", "cell": "Number 6 of 6. One cell's values scatter about the glass's.", "atoms_in_the_cell": {"Al": 4, "B": 2, "O": 65, "Si": 28}, "structure": {"method": "A learned potential's quench, last relaxed in r²SCAN+rVV10 by our DFT code.", "cubic_cell_side_angstrom": 11.385, "positions_angstrom": {"Al": [[2.13, 8.77, 0.45], [5.09, 0.62, 5.92], [0.15, 11.36, 8.44], [3.22, 3.02, 5.02]], "B": [[10.36, 0.45, 5.94], [4.09, 2.39, 7.75]], "O": [[10.59, 3.51, 0.37], [0.31, 3.32, 6.99], [9.8, 6.94, 3.38], [8.86, 1.19, 10.74], [10.66, 8.4, 6.39], [3.1, 2.31, 8.66], [0.11, 4.59, 9.44], [3.85, 9.06, 0.6], [4.23, 3.19, 3.67], [9.85, 2.7, 8.78], [5.87, 8.42, 7.9], [2.73, 7.05, 1.17], [5.9, 9.87, 2.61], [0.52, 0.2, 3.19], [3.47, 9.3, 3.5], [3.01, 0.94, 11.02], [4.61, 2.34, 1.19], [7.58, 1.58, 8.47], [8.56, 8.72, 4.86], [0.25, 0.59, 6.65], [1.45, 5.49, 3.07], [0.99, 5.36, 0.49], [3.83, 11.3, 1.9], [8.99, 2.0, 1.81], [7.59, 6.48, 7.06], [9.33, 4.5, 2.57], [4.91, 10.87, 7.21], [0.91, 9.88, 8.33], [10.28, 11.18, 1.16], [2.49, 4.51, 5.39], [7.51, 7.34, 9.55], [11.27, 2.81, 2.82], [9.57, 10.79, 5.94], [3.13, 6.88, 4.45], [9.77, 5.06, 7.56], [3.38, 4.6, 1.55], [8.38, 8.93, 7.51], [1.48, 2.13, 4.73], [4.31, 8.69, 5.92], [3.41, 9.04, 8.42], [5.22, 7.03, 2.07], [7.31, 6.33, 0.63], [2.2, 1.9, 2.07], [6.53, 1.56, 6.06], [6.76, 8.91, 0.19], [7.66, 11.17, 1.22], [5.1, 7.02, 10.88], [1.75, 3.15, 10.81], [5.33, 2.79, 8.07], [8.23, 8.78, 2.24], [9.83, 0.09, 8.59], [7.52, 3.84, 7.02], [1.7, 8.83, 5.44], [1.41, 7.46, 7.72], [3.82, 2.02, 6.38], [4.66, 0.1, 4.36], [8.89, 5.11, 5.14], [10.24, 1.67, 5.29], [1.67, 8.28, 10.27], [7.36, 6.1, 3.3], [5.93, 4.44, 1.97], [0.7, 6.41, 5.42], [1.03, 9.66, 1.39], [0.92, 1.14, 9.4], [10.54, 9.45, 3.23]], "Si": [[0.3, 2.13, 5.94], [6.71, 7.4, 10.94], [3.16, 8.45, 4.83], [0.76, 7.79, 6.28], [7.11, 9.7, 1.56], [4.32, 7.56, 0.83], [8.95, 0.68, 0.87], [4.54, 3.64, 2.16], [9.02, 1.35, 9.15], [1.95, 5.79, 4.61], [2.21, 1.86, 9.94], [7.33, 7.79, 7.99], [2.12, 5.57, 1.61], [3.43, 1.25, 1.17], [1.0, 1.71, 3.1], [11.29, 10.43, 2.19], [8.41, 5.13, 6.69], [4.61, 9.3, 7.39], [0.48, 4.14, 10.95], [1.86, 8.67, 8.74], [9.29, 9.19, 6.22], [8.87, 5.63, 3.62], [9.27, 8.47, 3.42], [10.02, 3.24, 1.87], [10.7, 3.92, 8.21], [6.46, 5.96, 1.98], [4.5, 10.5, 3.12], [6.79, 2.44, 7.36]]}}, "density": {"method": "The volume that VASP's r²SCAN+rVV10 gave after the learned potential's quench.", "known_error": "It was 4% from the measured density (root mean square) in 45 oxide glasses and dense films.", "g_per_cm3": 2.2}, "thermal_conductivity": {"method": "Calculated by the harmonic theory of Allen and Feldman, in r²SCAN+rVV10 without spin, by our plane-wave PAW DFT code. That relaxed the cell's atoms again at its volume, to 0.003 eV/Å, and found its force constants by perturbation theory, at 500 eV and Γ. They were interpolated to 4×4×4 wavevectors, with the long-ranged forces of the Born charges. A mode's diffusivity sums its couplings to the others by the heat flux, and we gave that sum's delta function a Gaussian's standard deviation of 1.5 meV, which is four spacings of the lower half of the modes. The modes have Bose–Einstein statistics, and the structure is frozen at every temperature. Anharmonicity, the long free paths of sound waves, any electrons' heat and a film's interfaces are left out.", "known_error": "It usually reads low, and it failed its check on films. For about 55 bulk oxide glasses at room temperature, it gave a median 0.8 of the measured value, and 0.65 to 1.1 for eight in ten. About a quarter of those were measured as diffusivities, which we multiplied by our own heat capacities. For 19 oxide and nitride films the median was 0.8 too, but that range was 0.5 to 1.6, and it predicted the changes between one laboratory's films no better than assuming none. In–Zn and In–Ga–Zn oxides read 0.45 to 0.75, and no oxide of Hf or Zr could be checked. Other temperatures are nearly unchecked, and the cold values can be much lower still, as Si₃N₄'s was at 100 K.", "at_300_k_w_per_m_k": 0.961, "along_x_y_and_z_at_300_k_w_per_m_k": [0.922, 0.963, 0.998], "by_temperature_w_per_m_k": {"100 K": 0.486, "150 K": 0.671, "200 K": 0.799, "250 K": 0.891, "300 K": 0.961, "400 K": 1.06, "500 K": 1.12, "600 K": 1.16}}, "dielectric_response": {"method": "Perturbation theory in r²SCAN+rVV10 by our DFT code, on a shifted 2×2×2 mesh, with the ions' part from the harmonic modes at Γ. One soft mode can dominate that part in a cell.", "known_error": "These weren't themselves checked against measurements. In 356 oxide cells both constants were a median 2% above those of a method in VASP, whose static constant erred by about 25% against measured oxides. That one was 1.6 to 1.8 times too high for five of nine films with much La or Zr, and only 0.4 to 0.6 of the four highest measured constants, those of Nb₂O₅, SrTa₂O₆, LaLuO₃ and a bismuth borate.", "electronic_dielectric_constant": 2.15, "static_dielectric_constant": 3.92, "mean_born_charges_e": {"Al": 2.61, "B": 2.15, "O": -1.61, "Si": 3.22}}, "run_times": ["r²SCAN+rVV10 relaxation, perturbation theory with a field and Allen–Feldman sums in our DFT code (99 atoms): 508 s on 16 vCPUs (AMD EPYC)."]}